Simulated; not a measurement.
{"formula": "NaTlGe2Cl6", "space_group": "C2/c", "property": "orbital make-up of the electronic states", "method": {"name": "r²SCAN+rVV10, with Löwdin's projections of the states", "program": "our DFT code", "known_error": "In our tests on 61 crystals, our DFT code and VASP agreed within 0.05 eV on a centre and 1 point on a share nine times in ten, but another choice of orbitals often changes a share by 10 to 60% of itself, and typically moves a centre by 0.1 eV, or by 0.3 for an early metal's d and 0.7 for a metal's p."}, "notes": ["Our DFT code projects the states on free atoms' orbitals, made orthogonal by Löwdin's method, and our own script averages over energy, so counts and shares are approximate.", "A shell's centre is the mean energy of the middle 80% of its filled states, over all its element's atoms, and its marks are the means around their 10% and 90% points. Its count includes its share of the bonds, so a formally empty shell has one too.", "Energies are from the valence-band top, and states are counted down to −17 eV. A shell may have gaps between its marks, so its centre is a mean and needn't be a level. Weight in a distant band can pull a mark far out, and the centre too.", "The shares of the highest filled and the lowest empty state are means over any states that are degenerate with them. Those within 0.3 eV can differ, since a flatter band nearby can outweigh that state.", "The rest of the states lies in shells that aren't named, such as most elements' outer s, or in no orbital, as between the atoms. Most metals' empty p shells aren't projected on, so their neighbours' counts and shares take in part of that weight.", "These states are calculated without spin–orbit coupling, which would split Tl 6p.", "The remaining notes are on the crystal's structure and ground state.", "Without spin–orbit coupling, the gap in r²SCAN+rVV10 of a halide of Tl or Pb is typically about 10% too narrow."], "structure": {"cell": {"a": 14.343, "b": 9.101, "c": 11.054, "beta": 128.9}, "sites": [["Na", "4e", 0, 0.1877, 0.25], ["Tl", "4e", 0, 0.6851, 0.25], ["Ge", "8f", 0.1989, 0.0336, 0.1471], ["Cl", "8f", 0.0874, 0.1833, 0.5592], ["Cl", "8f", 0.1173, 0.4131, 0.207], ["Cl", "8f", 0.184, 0.0452, 0.9194]], "relaxed_in": "r²SCAN+rVV10", "starting_structure": "a calculated one from the Alexandria database"}, "values": {"filled_shells": {"Tl 6s": {"electrons_per_atom": 2.0, "centre_eV": -3.5, "lower_mark_eV": -4.8, "upper_mark_eV": -1.0}, "Tl 6p": {"electrons_per_atom": 0.7, "centre_eV": null, "lower_mark_eV": null, "upper_mark_eV": -1.9}, "Ge 4s": {"electrons_per_atom": 1.8, "centre_eV": -5.47, "lower_mark_eV": -10.9, "upper_mark_eV": -0.4}, "Ge 4p": {"electrons_per_atom": 1.7, "centre_eV": null, "lower_mark_eV": null, "upper_mark_eV": -0.6}, "Cl 3p": {"electrons_per_atom": 5.4, "centre_eV": -2.49, "lower_mark_eV": -4.6, "upper_mark_eV": -1.2}}, "shares_within_0.3_eV_of_the_valence_band_top_percent": {"Cl 3p": 54, "Ge 4s": 27, "Ge 4p": 16, "Tl 6s": 1, "the rest": 1}, "shares_within_0.3_eV_of_the_conduction_band_bottom_percent": {"Ge 4p": 61, "Tl 6p": 13, "Cl 3p": 13, "Ge 4s": 1, "the rest": 13}, "shares_of_the_highest_filled_state_percent": {"Cl 3p": 54, "Ge 4s": 30, "Ge 4p": 14, "the rest": 1}, "shares_of_the_lowest_empty_state_percent": {"Ge 4p": 63, "Cl 3p": 14, "Tl 6p": 9, "the rest": 14}}, "ground_state": {"method": "r²SCAN+rVV10", "program": "our DFT code", "energy_above_hull_meV_per_atom": 37, "magnetic_order": "none"}, "notes_on_the_results": {"notes": ["Part of Tl 6p lies far down, among the s bands, which pull its lower mark down to −15.2 eV, and can pull its centre too, which comes out at −5.27 eV, so neither is given as a value.", "Part of Ge 4p lies far down, among the s bands, which pull its lower mark down to −14.9 eV, and can pull its centre too, which comes out at −4.48 eV, so neither is given as a value."]}, "run_times": {"this_property": ["Our DFT code, r²SCAN+rVV10 single point with density of states (20 atoms, 4×4×4 k-mesh, 8×8×8 k-mesh for the density of states): 2.0 min on 16 vCPUs (Intel Xeon)."]}}